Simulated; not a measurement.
{"formula": "NaAuC2", "space_group": "P4/mmm", "property": "Mössbauer parameters", "of": {"nucleus": "197Au"}, "method": {"name": "r²SCAN", "program": "dft", "known_error": "Those of linear gold(I) were 11 to 38% too small, and those of square-planar gold(III) up to 1.9 mm/s off, most of all where the measured one is near zero."}, "notes": ["Spin–orbit coupling is left out, which can move the gradients at and beside Au. In our tests it moved some heavy elements' by next to nothing, and Bi's in Bi₂Se₃ by over half.", "The line was fitted to shifts from −1.47 to +2.45 mm/s, so one outside that range may be further off.", "The remaining notes are on the crystal's structure and ground state.", "In an intermetallic compound, boride, carbide or silicide of a transition metal, the gap in r²SCAN can be too wide as well as too narrow.", "With spin–orbit coupling a gap in r²SCAN is usually too narrow, so it needn't be nearer the real one than the gap without."], "values": {"sites": {"Au": {"isomer_shift_mm_per_s": null, "quadrupole_splitting_mm_per_s": -10.1, "Vzz_1e21_V_per_m2": -95.2, "asymmetry": 0, "Vzz_axis": "along c (towards a neighbouring C)"}}}, "structure": {"cell": {"a": 3.729, "c": 5.201}, "sites": [["Na", "1a", 0, 0, 0], ["Au", "1d", 0.5, 0.5, 0.5], ["C", "2h", 0.5, 0.5, 0.119]], "relaxed_in": "r²SCAN", "starting_structure": "a calculated one from the Materials Project"}, "ground_state": {"method": "r²SCAN", "program": "dft", "energy_above_hull_meV_per_atom": 367, "magnetic_order": "none"}, "notes_on_the_results": {"notes": ["The parameters are for atoms at rest. Velocities are for the γ ray of 77.3 keV. The splitting has the sign of eQVzz, for the ground level's tabulated quadrupole moment Q of +547 mb (Stone, IAEA, INDC(NDS)-0833, 2021).", "At Au the isomer shift comes out as +4.63 mm/s.", "By Löwdin's projections in the DFT code, Au's d orbitals hold 9.51 electrons, and dxy + dx²−y² − (dxz + dyz)/2 − dz² is +0.38, with z along the axis of Vzz. These counts move charge from anions to cations, so they compare only between sites with like neighbours, and to about 0.03 electron. A positive imbalance makes Vzz more positive, but uneven p orbitals, which aren't counted, often outweigh it.", "The isomer shift is against a source in Pt, from the density at the nucleus by a straight line that is fitted to the measured shifts of 12 sites. It misses those by nearly a fifth of their range, so the shift isn't given as a value."]}, "run_times": {"this_property": ["r²SCAN single point with electric field gradients (4 atoms, 490 k-points): 9 s on 4 vCPUs (Intel Xeon).", "r²SCAN single point (4 atoms, 490 k-points): 4 s on 4 vCPUs (AMD EPYC).", "Together these used 52 vCPU-seconds."]}}